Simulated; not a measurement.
{"formula": "Cs2RbAu3Sb2", "space_group": "R-3m", "property": "relaxed structure and formation energy", "method": {"name": "r²SCAN+rVV10", "program": "our DFT code"}, "notes": ["A learned potential took the relaxation's first steps, and DFT finished it. No distortion of lower symmetry was looked for, except any that an order of spins or orbitals brings, so the crystal may be unstable against one.", "The values with spin–orbit coupling rest on a further run, with no atom moved. All the others leave it out. In our tests on six compounds, our DFT code and VASP differed by 0.01 eV per atom on average in the coupling's effect on the formation energy.", "The hull is built from a list of measured and predicted phases of these elements, in the same method. Most of those were relaxed by a learned potential and then loosely by DFT, which in a few left the potential's cell as it was.", "In our tests the cohesive energies of 22 transition metals missed by 0.4 eV per atom on average, and a compound carries its elements' errors in proportion.", "The formation energy is relative to bcc Cs, bcc Rb, fcc Au and rhombohedral Sb.", "Our list of phases has no other structure of this formula, so none was compared.", "The gap in r²SCAN+rVV10 is typically 20 to 30% too narrow, by our tests."], "values": {"formation_energy_eV_per_atom": -0.515, "energy_above_hull_meV_per_atom": 32, "cohesive_energy_eV_per_atom": 2.94, "band_gap_eV": 1.43, "gap_is_direct": false, "least_direct_gap_eV": 1.62, "density_g_per_cm3": 6.97, "volume_Å3_per_atom": 35.29, "magnetic_order": "none", "formation_energy_with_spin_orbit_eV_per_atom": -0.5, "band_gap_with_spin_orbit_eV": 1.34, "least_direct_gap_with_spin_orbit_eV": 1.59, "dimensions_of_bonding": 3, "is_polar": false, "nearest_neighbours_Å": {"Au–Sb": 2.66, "Cs–Cs": 3.64, "Rb–Au": 4.16}, "neighbours": {"Cs": "1 Cs at 3.64 Å, 4 Sb (1 at 3.72 and 3 at 3.84 Å), 6 Au at 3.79 Å and 3 Rb at 4.27 Å", "Rb": "6 Au at 4.16 Å, 6 Sb at 4.26 Å and 6 Cs at 4.27 Å", "Au": "2 Sb at 2.66 Å (180° apart), 4 Au at 3.32 Å, 4 Cs at 3.79 Å and 2 Rb at 4.16 Å", "Sb": "3 Au at 2.66 Å, 4 Cs (1 at 3.72 and 3 at 3.84 Å) and 3 Rb at 4.26 Å"}, "lowest_mixture_of_other_formulas": [{"formula": "Cs3Au3Sb2", "space_group": "R-3m", "share_of_atoms": 0.5, "formation_energy_eV_per_atom": -0.554, "structure_is_by_analogy": true}, {"formula": "CsRb2Au3Sb2", "space_group": "R-3m", "share_of_atoms": 0.5, "formation_energy_eV_per_atom": -0.54, "structure_is_from": "OQMD"}], "energy_above_that_mixture_meV_per_atom": 32}, "structure": {"cell": {"a": 6.645, "c": 22.144}, "sites": [["Cs", "6c", 0, 0, 0.4177], ["Rb", "3a", 0, 0, 0], ["Au", "9d", 0.5, 0, 0.5], ["Sb", "6c", 0, 0, 0.2498]], "relaxed_in": "r²SCAN+rVV10", "before_relaxation": {"source": "a calculated one from the Open Quantum Materials Database", "space_group": "R-3m", "cell": {"a": 6.728, "c": 22.233}, "sites": [["Cs", "6c", 0, 0, 0.417], ["Rb", "3a", 0, 0, 0], ["Au", "9d", 0.5, 0, 0.5], ["Sb", "6c", 0, 0, 0.25]]}}, "notes_on_the_results": {"notes": ["No moments survive from a start with parallel spins.", "The band gap is indirect, from a point near k = (0.16, 0.42, 1) to the zone-boundary point k = (0, 0, 1.5). The least direct gap lies at the zone-boundary point k = (0, 0.5, 1). Here k is in the reciprocal axes of the conventional cell."], "on_the_method": {"known_error": "On compounds with a large volume per atom in our tests, it missed measured formation enthalpies by 0.06 eV per atom and volumes by 1.7% on average. Its competing phases and elements may have used any of our builds. Put on one zero, their energies agreed within 0.13 meV per atom in nine of ten, but about one magnetic run in fifty ended in another state."}}, "run_times": {"relaxation_and_ground_state": ["The learned potential PET-MAD, first guess at the structure, which DFT may not use (8 atoms): 13 s on 4 vCPUs (AMD EPYC).", "Our DFT code, r²SCAN+rVV10 single point, 2 runs (8 atoms): 10 s (25 k-points) and 19 s (36 k-points, spin-polarised) on 4 vCPUs (Intel Xeon).", "Our DFT code, r²SCAN+rVV10 relaxation (8 atoms, 36 k-points, 6 steps): 27 s on 4 vCPUs (Intel Xeon).", "Our DFT code, r²SCAN+rVV10 relaxation (8 atoms, 196 k-points, 4 steps): 15 s on 16 vCPUs (Intel Xeon).", "Our DFT code, r²SCAN+rVV10 single point with band energies, 2 runs (8 atoms, 36 k-points): 18 s (bands at 20 k-points) and 20 s (bands at 29 k-points) on 4 vCPUs (Intel Xeon).", "Our DFT code, r²SCAN+rVV10+SOC single point with band energies (8 atoms, 25 k-points, bands at 10 k-points): 9 s on 16 vCPUs (Intel Xeon).", "Together these used 14 vCPU-minutes."]}}